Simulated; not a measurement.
{"subject": "A step of wet etching: the Si–F bond of Si(SiH₃)₃–F, attacked in water by H₃O⁺ (hydrolysis), with 4 further water molecules", "context": "The cluster is a free molecule that stands for one site of silicon after a halogen's etch, with no lattice to hold it. The etchant is met in acid baths. Clusters and etchants are crossed systematically, so this needn't be a workable etch, and one step's rate isn't a film's etch rate.", "cluster_smiles": "[SiH3][Si:1]([SiH3])([SiH3])[F:2]", "etchant_smiles": "[OH3+:3]", "numbered_atoms": "1 is the centre, 2 leaves it, and 3 or an atom like it attacks. Protons on N, O, S and halogens are free to move, so the names are of the starting forms.", "total_charge": 1, "method": {"search": "A learned potential (OrbMol-v2), with a correction for the solvent that we fitted to DFT, searched at random for the complexes, intermediates and saddles, with protons passing directly or by way of the other molecules. It kept only paths on which the named etchant breaks the named bond, though a water may bind the centre too, and which leave the cluster's other bonds whole. So an attack by another of the molecules, on another bond or on a capping group may be faster. Most of that search ran on a quicker network that we taught to copy the potential, which then refined the lowest. All structures are closed shells, so no path by way of radicals, or of the solid's own electrons and holes, was searched.", "structures_and_vibrations": "B3LYP-D4 in PySCF, in a C-PCM continuum of water with SMD's radii (but at least 2 Å for metals), then converged the lowest candidates, followed each saddle downhill to both its ends by relaxations in short steps, and gave the vibrations, by differences of its forces. Its basis is def2-SVP on H to F, and def2-TZVP on heavier atoms without the main groups' f functions, with diffuse functions on N, chalcogens and halogens. Every structure, vibration and energy here is from DFT or beyond. ", "energies": "Final energies are single points by PySCF, in the def2-TZVPD basis with density fitting, in SMD's continuum of water at 25 °C, with SMD18's radii for Br and I and at least 2 Å for each metal. Elements past Kr have def2's scalar-relativistic core potentials, and there is no other relativity, no spin–orbit coupling and no counterpoise correction. The second continuum is C-PCM, with 1.2 times the van der Waals radii (1.32 Å for H, and at least 2.4 Å for metals) and no surface tensions. The values in a vacuum are on the same structures. There most ions with two or more negative charges don't bind their last electrons, which only the basis holds in. CCSD(T) is a composite estimate of its basis limit in a vacuum, with ωB97M-V's solvation energy added: Hartree–Fock in quadruple zeta, MP2's correlation extrapolated from triple and quadruple zeta (both by PySCF), and Psi4's DLPNO-CCSD(T) less its local MP2 in triple zeta, with its normal cut-offs, but for a tight one on pairs and looser ones on triples. The bases are jun-cc-pV(n+d)Z for H, B to F and Al to Cl, cc-pwCVnZ for the d block, and aug-cc-pwCVnZ less its highest diffuse shell for the heavier p block, with core potentials from Cu on. The d block's outer cores and the heavier p block's d shells are correlated, and other cores are frozen. On 14 small reactions of ours, the local approximation was 0.014 eV (0.6% of their mean size) from canonical CCSD(T) on average, and at most 0.04 eV (3%), and bound every complex a little too weakly.", "charges_and_bond_orders": "Charges, Wiberg's bond orders (both in intrinsic atomic orbitals) and frontier levels are ωB97M-V's in SMD. Atoms are numbered by their lines in that point's own structure, and angles are in degrees.", "free_energies": "A free energy adds to each method's energy the zero-point and thermal terms of a rigid rotor and harmonic oscillator, with Grimme's free-rotor entropy for soft modes, at 1 mol/L. Each state is the lowest arrangement that was found for it, with no symmetry number or entropy of conformers, so values are for one bond. Changes of conformer and of hydrogen bonds, the moves of protons away from an intermediate's centre or within the reactants' and products' complexes, and a metal's uptake of water are all taken to be fast.", "barriers_and_rates": "The barrier is the largest rise in free energy along the path, from the separate reactants, their complex, or any intermediate that is reached before that rise's top. B3LYP-D4, with estimated thermal terms, judges which minima off the path are so reached. But where such a minimum seemed deep enough to raise the barrier, and its way in lay within about 30 kJ/mol of that top, ωB97M-V at 25 °C settles it for all methods. Every method's barrier is along the path that is lowest by ωB97M-V, which needn't be its own lowest. Rates are Eyring's, with no tunnelling or recrossing. The continuum is that of pure water at 25 °C at every temperature, which is a rough stand-in for a hot or concentrated bath, and its own entropy is counted in the energy. Bringing molecules together costs a gas's entropy here, so a barrier from the separate reactants probably grows too fast with temperature, by roughly 15 kJ/mol in 100 K, and these rates give no reliable activation energy."}, "known_errors": "These calculations missed their check against measurements, in every method. On 31 measured rates of molecules in water, ωB97M-V's barriers are 13 kJ/mol (17%) off on average, which is over a hundredfold in rate. It orders 49 of 53 clearly different pairs of molecules' rates rightly, but its differences are about as far off as the measured ones are large. Against 19 etch rates of Si, Ge and their compounds, each taken as one site's barrier, it's 27 kJ/mol (30%) off, and orders only 16 of 21 clear pairs rightly, so it doesn't predict selectivities. Its 22 activation energies are 30 kJ/mol (51%) too low on average. No molecule tested an oxidation, fluoride's attack on Si, or any bond of Si or Ge but Si–O, and nothing tested HfO₂, ZrO₂, a low-k film or any III–V compound but AlN. H₃O⁺ has to stay beside the bond, and one of its own few waters attacks, so its barrier is probably higher than in a bath. Water's own path also runs in such a bath, so a barrier above water's doesn't mean that this etchant slows the step. In our own tests, three new searches in place of the one, with an earlier and less thorough way of following them up, moved 102 barriers by 4 kJ/mol (6%) on average, 13 of them by over 10, and by at most 26. Converging and vibrating the structures again in a triple-zeta basis on every atom moved 21 smaller cases' barriers by 1.2 kJ/mol (1.4%) on average, and by at most 4. The forces leave out the grid's response. Adding it, on a finer grid, moved 34 structures' free energies by 0.3 kJ/mol on average (0.4% of a typical barrier), and by at most 3.", "separate_reactants": {"about": "The zero of every level is the cluster alone at 1 mol/L, and the etchant together with its waters at 1 mol/L, each in the continuum.", "cluster": {"centre": "Si2", "centre's_charge": 0.55, "centre's_neighbours": [{"atoms": "Si2–F1", "group": "F, which leaves", "length_ang": 1.655, "bond_order": 0.59, "charge": -0.59, "hydrogen_bonds_accepted": 0}, {"atoms": "Si2–Si3", "group": "SiH₃", "length_ang": 2.353, "bond_order": 0.97, "charge": 0.38, "angle_from_the_leaving_atom": 108}, {"atoms": "Si2–Si4", "group": "SiH₃", "length_ang": 2.353, "bond_order": 0.97, "charge": 0.38, "angle_from_the_leaving_atom": 108}, {"atoms": "Si2–Si5", "group": "SiH₃", "length_ang": 2.353, "bond_order": 0.97, "charge": 0.38, "angle_from_the_leaving_atom": 108}], "highest_filled_eV": -9.659, "lowest_empty_eV": 0.557}, "etchant_with_its_waters": {"molecules": "H₃O⁺ + 4 H₂O", "highest_filled_eV": -11.973}}, "mechanism": "associative: the centre takes a new group, and the bond breaks afterwards", "lowest_path_found": [{"point": "the reactants' complex", "molecules": "Si₄H₉F + H₃O⁺ + 4 H₂O", "free_energy_at_25_C_kJ_per_mol": {"ωB97M-V": 27.0, "PBE0-D3(BJ)": 29.4, "r²SCAN-D4": 30.5, "LC-ωPBE-D3(BJ)": 27.2, "ωB97M-V in C-PCM": 36.9}, "energy_without_thermal_terms_by_ωB97M-V_kJ_per_mol": -32.8, "centre": "Si2", "centre's_charge": 0.54, "centre's_neighbours": [{"atoms": "Si2–F5", "group": "F, which leaves", "length_ang": 1.669, "bond_order": 0.56, "charge": -0.61, "hydrogen_bonds_accepted": 0}, {"atoms": "Si2–Si1", "group": "SiH₃", "length_ang": 2.356, "bond_order": 0.97, "charge": 0.39, "angle_from_the_leaving_atom": 105}, {"atoms": "Si2–Si3", "group": "SiH₃", "length_ang": 2.356, "bond_order": 0.97, "charge": 0.39, "angle_from_the_leaving_atom": 105}, {"atoms": "Si2–Si4", "group": "SiH₃", "length_ang": 2.356, "bond_order": 0.97, "charge": 0.38, "angle_from_the_leaving_atom": 103}]}, {"point": "held point 1", "what": "No lower saddle was found for this part, in which Si2–O8 forms. In its place this is the structure relaxed with Si2–O8 held apart, from which DFT falls to the bonded side when it's let go.", "force_left_on_that_bond_eV_per_ang": 0.11, "free_energy_at_25_C_kJ_per_mol": {"ωB97M-V": 69.4, "PBE0-D3(BJ)": 76.9, "r²SCAN-D4": 77.3, "LC-ωPBE-D3(BJ)": 70.3, "ωB97M-V in C-PCM": 87.8}, "energy_without_thermal_terms_by_ωB97M-V_kJ_per_mol": 19.4, "centre": "Si2", "centre's_charge": 0.5, "centre's_neighbours": [{"atoms": "Si2–F5", "group": "F, which leaves", "length_ang": 1.69, "bond_order": 0.54, "charge": -0.57, "hydrogen_bonds_accepted": 1}, {"atoms": "Si2–Si1", "group": "SiH₃", "length_ang": 2.354, "bond_order": 0.97, "charge": 0.4, "angle_from_the_leaving_atom": 103}, {"atoms": "Si2–Si3", "group": "SiH₃", "length_ang": 2.358, "bond_order": 0.97, "charge": 0.41, "angle_from_the_leaving_atom": 105}, {"atoms": "Si2–Si4", "group": "SiH₃", "length_ang": 2.355, "bond_order": 0.97, "charge": 0.39, "angle_from_the_leaving_atom": 103}, {"atoms": "Si2–O8", "group": "OH₂", "length_ang": 3.366, "bond_order": 0, "charge": -0.84, "hydrogen_bonds_accepted": 0, "angle_from_the_leaving_atom": 172}]}, {"point": "intermediate 1", "what": "an adduct", "molecules": "Si₄H₁₁OF + H₃O⁺ + 3 H₂O", "free_energy_at_25_C_kJ_per_mol": {"ωB97M-V": 64.1, "PBE0-D3(BJ)": 72.3, "r²SCAN-D4": 72.1, "LC-ωPBE-D3(BJ)": 66.1, "ωB97M-V in C-PCM": 79.9}, "energy_without_thermal_terms_by_ωB97M-V_kJ_per_mol": 2.0, "centre": "Si2", "centre's_charge": 0.48, "centre's_neighbours": [{"atoms": "Si2–F5", "group": "F, which leaves", "length_ang": 1.745, "bond_order": 0.46, "charge": -0.59, "hydrogen_bonds_accepted": 1}, {"atoms": "Si2–Si1", "group": "SiH₃", "length_ang": 2.351, "bond_order": 0.97, "charge": 0.4, "angle_from_the_leaving_atom": 99}, {"atoms": "Si2–Si3", "group": "SiH₃", "length_ang": 2.353, "bond_order": 0.97, "charge": 0.4, "angle_from_the_leaving_atom": 96}, {"atoms": "Si2–Si4", "group": "SiH₃", "length_ang": 2.349, "bond_order": 0.97, "charge": 0.41, "angle_from_the_leaving_atom": 100}, {"atoms": "Si2–O6", "group": "OH₂", "length_ang": 2.431, "bond_order": 0.17, "charge": -0.76, "hydrogen_bonds_accepted": 0, "angle_from_the_leaving_atom": 177}]}, {"point": "saddle 1", "what": "Between the two ends of its descents, Si2–F5 breaks and H21 moves from O6 to F5.", "unstable_mode_per_cm": "137i", "that_mode_mostly_changes": ["Si2–F5", "F5–H21", "O6–H21"], "free_energy_at_25_C_kJ_per_mol": {"ωB97M-V": 63.7, "PBE0-D3(BJ)": 65.5, "r²SCAN-D4": 66.5, "LC-ωPBE-D3(BJ)": 58.1, "ωB97M-V in C-PCM": 74.8}, "energy_without_thermal_terms_by_ωB97M-V_kJ_per_mol": 16.8, "note": "By ωB97M-V, with the thermal terms, it lies under a neighbouring minimum, and so is no barrier from that side.", "centre": "Si2", "centre's_charge": 0.42, "centre's_neighbours": [{"atoms": "Si2–F5", "group": "F, which leaves", "length_ang": 2.333, "bond_order": 0.14, "charge": -0.6, "hydrogen_bonds_accepted": 1}, {"atoms": "Si2–Si1", "group": "SiH₃", "length_ang": 2.343, "bond_order": 0.98, "charge": 0.43, "angle_from_the_leaving_atom": 78}, {"atoms": "Si2–Si3", "group": "SiH₃", "length_ang": 2.346, "bond_order": 0.97, "charge": 0.41, "angle_from_the_leaving_atom": 81}, {"atoms": "Si2–Si4", "group": "SiH₃", "length_ang": 2.343, "bond_order": 0.98, "charge": 0.43, "angle_from_the_leaving_atom": 79}, {"atoms": "Si2–O8", "group": "OH₂", "length_ang": 1.82, "bond_order": 0.52, "charge": -0.72, "hydrogen_bonds_accepted": 0, "angle_from_the_leaving_atom": 177}], "other_changing_bonds": [{"atoms": "F5–H21", "length_ang": 1.179, "bond_order": 0.37}, {"atoms": "O6–H21", "length_ang": 1.167, "bond_order": 0.46}]}, {"point": "the products' complex", "molecules": "Si₄H₁₀O + HF + H₃O⁺ + 3 H₂O", "energy_without_thermal_terms_by_ωB97M-V_kJ_per_mol": -6.2, "centre": "Si2", "centre's_charge": 0.48, "centre's_neighbours": [{"atoms": "Si2–F5", "group": "FH, which leaves", "length_ang": 5.116, "bond_order": 0, "charge": -0.56, "hydrogen_bonds_accepted": 1}, {"atoms": "Si2–Si1", "group": "SiH₃", "length_ang": 2.355, "bond_order": 0.96, "charge": 0.36}, {"atoms": "Si2–Si3", "group": "SiH₃", "length_ang": 2.349, "bond_order": 0.98, "charge": 0.4}, {"atoms": "Si2–Si4", "group": "SiH₃", "length_ang": 2.354, "bond_order": 0.97, "charge": 0.38}, {"atoms": "Si2–O10", "group": "OH", "length_ang": 1.694, "bond_order": 0.71, "charge": -0.85, "hydrogen_bonds_accepted": 1}]}], "barrier": {"range_over_the_methods_kJ_per_mol": 18.4, "that_range_as_percent_of_ωB97M-V's_barrier": 27, "by_ωB97M-V_it_runs": "from the separate reactants to held point 1", "its_parts_by_ωB97M-V_kJ_per_mol": {"energy_in_a_vacuum": 71.0, "the_continuum": -51.6, "zero_point_energy": 1.6, "thermal_enthalpy": 4.5, "minus_T_times_entropy": 43.9}, "the_same_rise_by_the_structures'_B3LYP-D4_kJ_per_mol": 81.4}, "rates": [{"celsius": 25, "barrier_by_ωB97M-V_kJ_per_mol": 69.4, "log10_of_the_rate_per_second_with_1_mol_per_L_of_etchant": {"ωB97M-V": 0.6, "PBE0-D3(BJ)": -0.7, "r²SCAN-D4": -0.7, "LC-ωPBE-D3(BJ)": 0.5, "ωB97M-V in C-PCM": -2.6}, "log10_of_the_dilute_rate_constant_from_the_separate_reactants_by_ωB97M-V_L_per_mol_s": 0.6}, {"celsius": 80, "barrier_by_ωB97M-V_kJ_per_mol": 78.0, "log10_of_the_rate_per_second_with_1_mol_per_L_of_etchant": {"ωB97M-V": 1.3, "PBE0-D3(BJ)": 0.2, "r²SCAN-D4": 0.2, "LC-ωPBE-D3(BJ)": 1.2, "ωB97M-V in C-PCM": -1.4}}, {"celsius": 160, "barrier_by_ωB97M-V_kJ_per_mol": 90.4, "log10_of_the_rate_per_second_with_1_mol_per_L_of_etchant": {"ωB97M-V": 2.1, "PBE0-D3(BJ)": 1.2, "r²SCAN-D4": 1.1, "LC-ωPBE-D3(BJ)": 1.9, "ωB97M-V in C-PCM": -0.2}}], "another_path": {"mechanism": "direct: no adduct of the new group was found to lie on the path", "points": ["the reactants' complex", {"point": "saddle 2", "what": "Between the two ends of its descents, Si2–O8 forms, Si2–F5 breaks, H20 moves from O9 to O6, H21 moves from O6 to F5 and H26 moves from O8 to O7.", "unstable_mode_per_cm": "136i", "that_mode_mostly_changes": ["Si2–F5", "O7–H26", "O6–H21", "F5–H21"], "free_energy_at_25_C_kJ_per_mol": {"ωB97M-V": 72.9, "PBE0-D3(BJ)": 74.7, "r²SCAN-D4": 72.2, "LC-ωPBE-D3(BJ)": 68.9, "ωB97M-V in C-PCM": 81.5}, "energy_without_thermal_terms_by_ωB97M-V_kJ_per_mol": 20.5, "centre": "Si2", "centre's_charge": 0.41, "centre's_neighbours": [{"atoms": "Si2–F5", "group": "FH, which leaves", "length_ang": 2.423, "bond_order": 0.12, "charge": -0.58, "hydrogen_bonds_accepted": 0}, {"atoms": "Si2–Si1", "group": "SiH₃", "length_ang": 2.348, "bond_order": 0.98, "charge": 0.43, "angle_from_the_leaving_atom": 79}, {"atoms": "Si2–Si3", "group": "SiH₃", "length_ang": 2.35, "bond_order": 0.97, "charge": 0.41, "angle_from_the_leaving_atom": 80}, {"atoms": "Si2–Si4", "group": "SiH₃", "length_ang": 2.347, "bond_order": 0.98, "charge": 0.43, "angle_from_the_leaving_atom": 79}, {"atoms": "Si2–O8", "group": "OH₂", "length_ang": 1.822, "bond_order": 0.53, "charge": -0.72, "hydrogen_bonds_accepted": 0, "angle_from_the_leaving_atom": 178}], "other_changing_bonds": [{"atoms": "F5–H21", "length_ang": 1.117, "bond_order": 0.43}, {"atoms": "O6–H21", "length_ang": 1.235, "bond_order": 0.39}, {"atoms": "O7–H26", "length_ang": 1.341, "bond_order": 0.3}, {"atoms": "O8–H26", "length_ang": 1.106, "bond_order": 0.53}]}, "the products' complex"], "barrier_at_25_C_kJ_per_mol": {"ωB97M-V": 72.9, "PBE0-D3(BJ)": 74.7, "r²SCAN-D4": 72.2, "LC-ωPBE-D3(BJ)": 68.9, "ωB97M-V in C-PCM": 81.5}}, "net_reaction": {"about": "That bond's reaction with the neutral reagent, between separate molecules in the continuum with no explicit water, each at 1 mol/L but for water, which is pure. Against eight measured equilibria, ωB97M-V's net reactions are 28 kJ/mol (109%) too favourable for the four in which HF replaces a borate's OH, and 6 (47%) off on average for the rest. Against the NBS tables (Wagman et al., J. Phys. Chem. Ref. Data 11, Suppl. 2, 1982), ωB97M-V in SMD hydrates a lone HF 14 kJ/mol (43%) too weakly, and a water 4 kJ/mol (16%) too strongly, which by itself makes the side with HF too high.", "smiles": "F[Si]([SiH3])([SiH3])[SiH3] + O >> F + O[Si]([SiH3])([SiH3])[SiH3]", "free_energy_at_25_C_kJ_per_mol": {"ωB97M-V": 31.5, "PBE0-D3(BJ)": 28.7, "r²SCAN-D4": 32.1, "LC-ωPBE-D3(BJ)": 29.7, "CCSD(T)": 30.8, "ωB97M-V in C-PCM": 28.6}, "energy_without_thermal_terms_by_ωB97M-V_kJ_per_mol": 39.8}, "starts_in_the_search": 9743, "doubts": ["Some of these results are doubtful; see the notes after them."], "series": ["Si–F, with H or SiH₃ on the centre, in which what changes is the number of SiH₃ groups on the centre", "Si(SiH₃)₃–F with each etchant"], "structures_ang": {"the separate cluster": ["F -0.665 1.652 -1.387", "Si -0.177 0.442 -0.370", "Si -0.262 -1.583 -1.567", "Si 2.020 0.928 0.317", "Si -1.659 0.408 1.457", "H 0.639 -1.534 -2.748", "H 0.185 -2.668 -0.656", "H -1.647 -1.870 -2.024", "H 2.937 0.975 -0.852", "H 2.462 -0.149 1.241", "H 2.073 2.232 1.028", "H -1.228 -0.676 2.378", "H -1.630 1.705 2.182", "H -3.047 0.138 1.001"], "the reactants' complex": ["Si 0.174 -1.141 3.164", "Si 0.008 -2.084 1.011", "Si 2.057 -2.190 -0.147", "Si -1.819 -1.252 -0.222", "F -0.415 -3.678 1.264", "O -1.012 2.456 1.305", "O 0.180 -0.431 -3.558", "O -1.147 3.013 -1.402", "O 0.788 1.416 -1.857", "O 0.916 0.643 0.611", "H 1.554 -0.666 3.440", "H -0.181 -2.169 4.180", "H -0.762 0.003 3.315", "H 1.949 -1.589 -1.500", "H 3.126 -1.481 0.602", "H 2.455 -3.616 -0.300", "H -1.818 0.227 -0.305", "H -1.812 -1.808 -1.603", "H -3.075 -1.693 0.445", "H 1.760 0.880 1.028", "H -0.780 3.164 1.927", "H -1.797 2.030 1.687", "H 0.792 -1.178 -3.450", "H -0.701 -0.816 -3.415", "H -0.952 3.946 -1.580", "H 0.915 1.036 -0.920", "H 0.520 0.667 -2.498", "H 0.006 2.086 -1.765", "H -1.186 2.930 -0.419", "H 0.256 1.294 0.962"], "held point 1": ["Si 0.653 1.648 -1.593", "Si -0.096 -0.504 -1.001", "Si 1.359 -2.236 -1.666", "Si -0.941 -0.780 1.180", "F -1.471 -0.699 -1.965", "O 2.676 -2.658 2.352", "O -3.213 2.488 -0.178", "O 2.847 -0.425 0.631", "O 1.313 1.678 1.710", "O -3.727 0.717 -1.799", "H -0.217 2.695 -0.998", "H 0.565 1.755 -3.075", "H 2.058 1.872 -1.180", "H 2.600 -1.696 -2.273", "H 1.700 -3.118 -0.523", "H 0.650 -3.051 -2.691", "H -1.875 -1.938 1.151", "H 0.140 -1.064 2.152", "H -1.702 0.420 1.614", "H -2.938 0.128 -1.902", "H 3.142 -2.526 3.193", "H 1.742 -2.735 2.604", "H -2.444 3.001 -0.483", "H -2.945 2.111 0.678", "H 2.781 -1.181 1.253", "H 2.359 0.306 1.066", "H 1.182 1.595 2.667", "H 1.754 2.535 1.600", "H -3.491 1.494 -1.063", "H -4.461 0.169 -1.462"], "intermediate 1": ["Si -2.012 -0.185 0.661", "Si -0.358 1.379 0.075", "Si 1.872 0.779 -0.378", "Si -0.687 3.550 0.910", "F -0.816 1.635 -1.589", "O 0.168 0.999 2.418", "O 1.010 -1.526 2.744", "O -0.786 -0.278 -3.330", "O -0.637 -2.399 -1.993", "O 1.118 -2.753 0.286", "H -2.762 -0.595 -0.556", "H -2.970 0.443 1.608", "H -1.450 -1.399 1.298", "H 2.607 0.245 0.791", "H 2.575 2.001 -0.859", "H 1.907 -0.218 -1.480", "H -1.910 3.608 1.753", "H -0.839 4.516 -0.211", "H 0.474 3.969 1.740", "H 0.510 0.074 2.574", "H -0.293 -3.115 -2.557", "H 1.049 -1.945 1.849", "H 1.917 -1.568 3.082", "H -0.806 0.496 -2.694", "H -0.716 -1.172 -2.772", "H 0.020 -0.190 -3.874", "H -1.532 -2.686 -1.741", "H 0.840 1.584 2.801", "H 2.002 -2.698 -0.107", "H 0.505 -2.551 -0.450"], "saddle 1": ["Si -1.426 1.237 2.358", "Si -0.407 0.575 0.354", "Si 1.693 -0.450 0.562", "Si -1.837 -0.212 -1.326", "F -1.085 -1.463 1.265", "O -0.680 -3.711 0.728", "O 0.959 2.267 -2.721", "O 0.029 2.202 -0.335", "O 0.390 -3.927 -1.639", "O 1.386 3.789 1.151", "H -1.374 2.716 2.514", "H -2.850 0.816 2.373", "H -0.730 0.622 3.517", "H 1.790 -1.641 -0.320", "H 2.770 0.503 0.178", "H 1.925 -0.882 1.964", "H -3.209 -0.381 -0.783", "H -1.362 -1.522 -1.838", "H -1.897 0.742 -2.466", "H -0.061 -4.094 1.372", "H -0.864 -2.589 0.992", "H -0.245 -3.791 -0.186", "H 0.292 1.972 -3.363", "H 1.696 1.642 -2.821", "H 0.571 2.846 0.252", "H 0.401 2.240 -1.291", "H 1.233 -3.445 -1.654", "H -0.175 -3.448 -2.268", "H 2.186 3.353 1.487", "H 0.881 4.033 1.945"], "the products' complex": ["Si 2.041 0.197 0.904", "Si -0.033 -0.890 1.155", "Si 0.201 -3.205 0.837", "Si -0.903 -0.447 3.297", "F 0.074 2.097 -2.997", "O 0.005 3.229 -0.913", "O 1.603 -1.757 -2.838", "O -2.053 2.148 0.454", "O -0.510 -0.357 -2.521", "O -1.113 -0.334 -0.025", "H 1.930 1.642 1.235", "H 2.529 0.071 -0.496", "H 3.042 -0.422 1.814", "H 1.130 -3.731 1.872", "H -1.113 -3.887 0.978", "H 0.756 -3.517 -0.506", "H 0.092 -0.865 4.320", "H -1.169 1.008 3.454", "H -2.171 -1.188 3.526", "H -0.121 4.185 -1.027", "H 1.460 -2.665 -2.525", "H -0.773 2.903 -0.386", "H 0.342 -0.927 -2.639", "H 2.311 -1.408 -2.271", "H -2.095 2.360 1.401", "H 0.038 2.626 -2.072", "H -0.766 -0.373 -1.529", "H -0.278 0.595 -2.746", "H -2.937 2.351 0.105", "H -1.518 0.560 0.137"], "saddle 2": ["Si -1.893 0.002 -0.817", "Si -0.623 0.753 1.010", "Si 1.595 0.053 1.344", "Si -1.856 1.008 2.991", "F -0.993 -1.557 1.644", "O -0.155 -3.329 0.344", "O 0.750 2.772 -1.656", "O -0.394 2.483 0.486", "O 1.110 -2.504 -1.808", "O 1.635 0.275 -2.297", "H -1.288 -1.183 -1.464", "H -3.251 -0.356 -0.333", "H -2.021 1.088 -1.824", "H 1.906 -1.206 0.629", "H 2.527 1.115 0.876", "H 1.821 -0.158 2.798", "H -1.167 0.328 4.116", "H -3.213 0.427 2.829", "H -1.995 2.452 3.321", "H 0.327 -2.986 -0.475", "H -0.603 -2.398 1.020", "H -0.889 -3.878 0.023", "H 0.124 3.050 -2.345", "H 1.079 1.872 -1.930", "H -0.068 3.131 1.135", "H 0.115 2.655 -0.481", "H 1.997 -2.895 -1.851", "H 1.253 -1.537 -1.904", "H 1.579 0.222 -3.266", "H 2.589 0.303 -2.115"]}, "notes_on_the_results": {"doubts": ["The highest point of the climb is held point 1, and no saddle, so the barrier is only a rough one."]}, "run_times": ["search by a learned potential (OrbMol-v2) plus a model of solvation (30 atoms): 921 s on 32 vCPUs (AMD EPYC).", "convergence of saddles, with the descents to their ends, by B3LYP-D4 in C-PCM water, in PySCF, 3 runs (30 atoms): 695 to 1,006 s each on 8 vCPUs (AMD EPYC, Intel Xeon).", "relaxation of the lowest candidates by B3LYP-D4 in C-PCM water, in PySCF, 3 runs (30 atoms): 352 to 685 s each on 8 vCPUs (AMD EPYC, Intel Xeon).", "vibrations by B3LYP-D4 in C-PCM water, in PySCF, 6 runs (30 atoms): 592 to 1,371 s each on 32 vCPUs (AMD EPYC).", "search by a learned potential (OrbMol-v2) plus a model of solvation, 3 runs (14 to 16 atoms): 19 to 562 s each on 16 vCPUs (AMD EPYC).", "relaxation of the lowest candidates by B3LYP-D4 in C-PCM water, in PySCF, 5 runs (2 to 16 atoms): 12 to 140 s each on 4 vCPUs (AMD EPYC).", "vibrations by B3LYP-D4 in C-PCM water, in PySCF, 2 runs (14 to 15 atoms): 125 to 146 s each on 16 vCPUs (AMD EPYC).", "vibrations by B3LYP-D4 in C-PCM water, in PySCF, 3 runs (2 to 16 atoms): 7 to 362 s each on 4 vCPUs (AMD EPYC).", "search by a learned potential (OrbMol-v2) plus a model of solvation, 2 runs (2 to 3 atoms): 10 to 11 s each on 4 vCPUs (AMD EPYC).", "def2-TZVPD single points in PySCF, in four functionals in SMD water, and in ωB97M-V also in C-PCM and a vacuum, 11 runs (2 to 30 atoms): 11 to 1,335 s each on 4 vCPUs (AMD EPYC, Intel Xeon)."]}